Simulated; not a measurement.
{"formula": "LiAlTe2", "space_group": "I-42d", "property": "Bader charges", "method": {"name": "r²SCAN+rVV10, with Bader's analysis of the density", "program": "our DFT code", "known_error": "In our tests on over 100 crystals, our DFT code's and VASP's mean charges of an element differed by 0.01 e in the median, and by about 0.3 e at most, in perchlorates, where our DFT code's match a calculation with all the electrons."}, "notes": ["A Bader charge is not an oxidation state: in a salt it's usually smaller, and in an alloy it also counts how the atoms share the space.", "Our own script averages the atoms' charges, and gives any maximum of the density on a bond between two like atoms of a non-metal or metalloid to those atoms.", "The values leave out spin–orbit coupling.", "The remaining notes are on the crystal's structure and ground state.", "The gap in r²SCAN+rVV10 is typically 20 to 30% too narrow, by our tests.", "With spin–orbit coupling a gap in r²SCAN+rVV10 is usually too narrow, so it needn't be nearer the real one than the gap without."], "values": {"mean_charges_e": {"Li": 0.88, "Al": 2.02, "Te": -1.45}, "mean_basin_volumes_Å3": {"Li": 4.0, "Al": 8.3, "Te": 53.1}}, "structure": {"cell": {"a": 6.35, "c": 11.766}, "sites": [["Li", "4a", 0, 0, 0], ["Al", "4b", 0, 0, 0.5], ["Te", "8d", 0.2669, 0.25, 0.125]], "relaxed_in": "r²SCAN+rVV10", "starting_structure": "a measured one from the Crystallography Open Database"}, "ground_state": {"method": "r²SCAN+rVV10", "program": "our DFT code", "energy_above_hull_meV_per_atom": 0, "magnetic_order": "none"}, "run_times": {"this_property": ["Our DFT code, r²SCAN+rVV10 single point with Bader charges (8 atoms, 200 k-points): 28 s on 4 vCPUs (AMD EPYC)."]}}